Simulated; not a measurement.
{"formula": "KCdNiCl6", "space_group": "C2", "property": "relaxed structure and formation energy", "method": {"name": "r²SCAN+U+rVV10 (U = 2.4 eV on Ni)", "program": "dft", "known_error": "On oxides and halides with a U in our tests, it missed measured formation enthalpies by 0.03 eV per atom and volumes by 2% on average. Its competing phases and elements may have used any of our builds. Put on one zero, their energies agreed within 0.13 meV per atom in nine of ten, but about one magnetic run in fifty ended in another state."}, "notes": ["A learned potential took the relaxation's first steps, and DFT finished it. No distortion of lower symmetry was looked for, except any that an order of spins or orbitals brings, so the crystal may be unstable against one.", "The hull is built from a list of measured and predicted phases of these elements, in the same method. Most of those were relaxed by a learned potential and then loosely by DFT, which in a few left the potential's cell as it was.", "The energies of the metals with a U, and of O₂, F₂ and Cl₂, each have a shift that is fitted to measured formation enthalpies.", "A label such as Cl1 counts that element's sites, in the structure's order.", "The formation energy is relative to bcc K, hcp Cd, Ni's fitted energy and Cl₂'s fitted energy.", "Our list of phases has no other structure of this formula, so none was compared.", "Its gap is called direct or indirect in the zone of the magnetic cell, which is twice as large as the crystal's primitive cell and folds its bands.", "In our tests on five chlorides and bromides, the gap in r²SCAN with a U was up to 1.5 eV too narrow.", "r²SCAN+U+rVV10 can choose the wrong magnetic order, or give one to a crystal that really has none."], "caution": "Some of these results are doubtful; see the notes after them.", "values": {"formation_energy_eV_per_atom": -1.208, "energy_above_hull_meV_per_atom": 117, "band_gap_eV": 0.54, "gap_is_direct": true, "least_direct_gap_eV": 0.54, "density_g_per_cm3": 2.94, "volume_Å3_per_atom": 26.57, "magnetic_order": "antiferromagnetic", "kind_of_order_is_decided_in_this_method": false, "net_moment_μB_per_formula_unit": 0.0, "dimensions_of_bonding": 3, "is_polar": true, "nearest_neighbours_Å": {"Ni–Cl": 2.25, "Cd–Cl": 2.53, "K–Cl": 3.07}, "neighbours": {"K": "6 Cl (2 at 3.07, 2 at 3.08 and 2 at 3.09 Å) [KCl₆ octahedron, angles 79 to 103°]", "Cd": "6 Cl (2 at 2.53, 2 at 2.65 and 2 at 2.67 Å) [CdCl₆ octahedron, angles 73 to 108°]", "Ni": "6 Cl (2 at 2.25, 2 at 2.26 and 2 at 2.50 Å) [NiCl₆ octahedron, uneven bonds, angles 88 to 95°]", "Cl1": "1 Ni at 2.25 Å, 1 Cd at 2.65 Å (Ni–Cl–Cd 99°) and 1 K at 3.08 Å", "Cl2": "1 Ni at 2.26 Å, 1 Cd at 2.67 Å (Ni–Cl–Cd 97°) and 1 K at 3.09 Å", "Cl3": "1 Ni at 2.50 Å, 1 Cd at 2.53 Å (Ni–Cl–Cd 95°) and 1 K at 3.07 Å"}, "shortest_distances_of_other_pairs_Å": {"Cd–Ni": 3.7}, "lowest_mixture_of_other_formulas": [{"formula": "NiCl2", "space_group": "R-3m", "share_of_atoms": 0.333, "formation_energy_eV_per_atom": -1.039, "structure_is_from": "the Materials Project"}, {"formula": "KCdCl3", "space_group": "Pnma", "share_of_atoms": 0.278, "formation_energy_eV_per_atom": -1.751, "structure_is_from": "the Materials Project"}, {"formula": "KCl3", "space_group": "Pnma", "share_of_atoms": 0.222, "formation_energy_eV_per_atom": -1.197, "structure_is_from": "our own calculations"}, {"formula": "CdCl2", "space_group": "R-3m", "share_of_atoms": 0.167, "formation_energy_eV_per_atom": -1.354, "structure_is_from": "the Materials Project"}], "energy_above_that_mixture_meV_per_atom": 117}, "structure": {"cell": {"a": 6.699, "b": 10.636, "c": 6.723, "beta": 93.22}, "sites": [["K", "2a", 0, 0, 0], ["Cd", "2b", 0, 0.6811, 0.5], ["Ni", "2b", 0, 0.3298, 0.5], ["Cl", "4c", 0.1381, 0.481, 0.6978], ["Cl", "4c", 0.1636, 0.1855, 0.6945], ["Cl", "4c", 0.2169, 0.8204, 0.7268]], "relaxed_in": "r²SCAN+U+rVV10 (U = 2.4 eV on Ni)", "before_relaxation": {"source": "a calculated one from the Alexandria database", "space_group": "C2", "cell": {"a": 6.787, "b": 10.953, "c": 6.904, "beta": 92.65}, "sites": [["K", "2a", 0, 0, 0], ["Cd", "2b", 0, 0.6783, 0.5], ["Ni", "2b", 0, 0.3313, 0.5], ["Cl", "4c", 0.1316, 0.4779, 0.6914], ["Cl", "4c", 0.1568, 0.1909, 0.688], ["Cl", "4c", 0.2129, 0.8194, 0.72]]}}, "notes_on_the_results": {"notes": ["The lowest orders that were compared lie within 1 meV per magnetic atom of each other, so in this method the crystal would order only below about 10 K, if at all, unless other pairs of spins couple more strongly.", "Through its 6 Cl, Cd shares edges with 3 Ni. Through its 6 Cl, Ni shares edges with 3 Cd. That count leaves out K.", "The magnetic order is undecided, since the lowest states are too close to rank with confidence.", "Occupations of the d shells' natural orbitals, out of 1 for each spin, with U = 2.4 eV on Ni: Ni, majority 1.00 × 4, 0.76 and minority 1.00 × 3, 0.34, 0.23.", "The electrons with a U may settle in several states, and this is the lowest that a search found in this cell."]}, "run_times": {"relaxation_and_ground_state": ["The learned potential PET-OMat, first guess at the structure, which DFT may not use (9 atoms): 11 s on 4 vCPUs (Intel Xeon).", "r²SCAN+U+rVV10 single point, 8 runs: from 21 s (9 atoms, 84 k-points, light settings) to 39 s (9 atoms, 84 k-points, spin-polarised, light settings) on 4 vCPUs (Intel Xeon), summing to 3.8 min.", "r²SCAN+U+rVV10 single point, 14 runs (spin-polarised): from 10 s (9 atoms, 96 k-points, light settings) to 41 s (18 atoms, 96 k-points) on 16 vCPUs (Intel Xeon), summing to 5.2 min.", "r²SCAN+U+rVV10 search for the lowest filling of the orbitals, 3 runs (spin-polarised, light settings): from 40 s (9 atoms, 12 k-points) to 64 s (18 atoms, 9 k-points) on 4 vCPUs (Intel Xeon), summing to 2.8 min.", "r²SCAN+U+rVV10 relaxation (9 atoms, 72 k-points, spin-polarised, 7 steps): 29 s on 16 vCPUs (Intel Xeon).", "r²SCAN+U+rVV10 single point with band energies, 2 runs (18 atoms, 96 k-points, spin-polarised): 69 s (bands at 79 k-points) and 88 s (bands at 61 k-points) on 16 vCPUs (Intel Xeon).", "Together these used 2.7 vCPU-hours."]}}